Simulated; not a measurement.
{"formula": "TiNi4Rh", "space_group": "F-43m", "property": "electric field gradients and quadrupole couplings", "method": {"name": "r²SCAN", "program": "our DFT code", "known_error": "In our tests on 74 crystals, none a known magnet or with a U, 83 quadrupole couplings lay typically 10% from the measured ones, but small ones can be far off, and in four salts with nearly degenerate d orbitals Fe's Mössbauer splittings were mostly 1.6 to 3 times too large."}, "notes": ["The gradients are for atoms at rest. Vzz is the tensor's principal value of largest size. A coupling is the size of eQVzz/h, for the isotope's tabulated quadrupole moment Q (Stone, IAEA, INDC(NDS)-0833, 2021).", "The gradient at Ni is less sure than the known error says. In our repeats of gradients over 0.3 × 10²¹ V/m² that passed our other checks, our DFT code's and VASP's sizes differed by over a quarter at 17 of 48 sites of Ni and 12 of 44 of Ir, against 4% of all others.", "The gradients are those of the magnetic state, whose order, uneven filling of the orbitals or slight distortion can give a site a gradient or an asymmetry that the structure's symmetry forbids. Where it makes a site's atoms differ, the largest is given. An NQR line leaves out the hyperfine field of that order, which would split it.", "The remaining notes are on the crystal's structure and ground state.", "r²SCAN can give a metal moments that are too large, or that the real one lacks, and can choose the wrong order."], "caution": "The crystal's structure or ground state is in some doubt; see the notes after the results.", "values": {"sites": {"Ti": {"Vzz_1e21_V_per_m2": 0.0}, "Ni": {"Vzz_1e21_V_per_m2": 0.93, "asymmetry": 0.0, "Vzz_axis": "along ⟨111⟩", "isotope": "61Ni", "quadrupole_coupling_size_MHz": 3.65, "highest_NQR_line_MHz": 1.82}, "Rh": {"Vzz_1e21_V_per_m2": 0.0}}}, "structure": {"cell": {"a": 6.575}, "sites": [["Ti", "4a", 0, 0, 0], ["Ni", "16e", 0.6242, 0.6242, 0.6242], ["Rh", "4c", 0.25, 0.25, 0.25]], "relaxed_in": "r²SCAN", "starting_structure": "a calculated one from the Alexandria database"}, "ground_state": {"method": "r²SCAN", "program": "our DFT code", "energy_above_hull_meV_per_atom": 83, "magnetic_order": "ferrimagnetic"}, "notes_on_the_results": {"notes": ["Among the atoms of Ni, Vzz lies along 4 different directions.", "By Löwdin's projections, Ni's d orbitals hold 8.81 electrons, and dxy + dx²−y² − (dxz + dyz)/2 − dz² is +0.09, with z along the axis of Vzz. These counts move charge from anions to cations, so they compare only between sites with like neighbours, and to about 0.03 electron. A positive imbalance makes Vzz more positive, but uneven p orbitals, which aren't counted, often outweigh it.", "The remaining notes are on the crystal's structure and ground state.", "The ground state leaves out spin–orbit coupling, which is strong on Rh, and can change or remove the moments, and with them the order and any gap."]}, "run_times": {"this_property": ["Our DFT code, r²SCAN single point with electric field gradients (6 atoms, 18×18×18 k-mesh, spin-polarised): 45 s on 16 vCPUs (Intel Xeon).", "Our DFT code, r²SCAN single point with electric field gradients (6 atoms, 14×14×14 k-mesh, spin-polarised): 1.9 min on 4 vCPUs (Intel Xeon).", "Our DFT code, r²SCAN single point (6 atoms, 11×11×11 k-mesh, spin-polarised): 75 s on 4 vCPUs (Intel Xeon).", "Together these used 24 vCPU-minutes."]}}